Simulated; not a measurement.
{"series": "added HX (1.7 per nm², or 1/4 for each (1×1) cell of the unreconstructed face), on Si(100)-(2×1), with one H on each dimer atom", "what_changes": "the halogen X", "about": "These values are gathered from the members' own records, and the series may have further members that aren't given here. A pair of members is compared in the methods that have both. The methods disagree on it if two put it in opposite orders, each by more than any stated margin, and it's otherwise too close to tell if one is within that margin. Signs are counted likewise. A percentage is null where the mean size is within the margin. Agreement between methods doesn't show that they're right.", "quantities": [{"quantity": "the mean energy of HX(g) → HX(surface, split or whole), in eV", "methods_and_checks": ["r²SCAN+rVV10, on the lowest structures that a search on learned potentials and DFT's relaxations found. A mean or a change counts from the starting surface. RPBE, rev-vdW-DF2 and HSE06 are single points on the r²SCAN+rVV10 structures and lattice, and of those only rev-vdW-DF2 has dispersion. The cell keeps the untreated lattice, so a modified layer can be strained. Energies have no zero-point, thermal or spin–orbit terms, and none is a barrier. Against measurements, r²SCAN+rVV10 overbound atoms on metals by a mean 12% of their bonds (28% for halogens), where RPBE erred by 5%, and its shifts of levels were off by 38%. Both missed our marks. No binding energy was checked on a semiconductor."], "members": [{"member": "F", "note": "Back bonds broken in the cell: 2. Added atoms that lie beneath a neighbour: 0. Still whole: 0 of the 2 HF.", "r²SCAN+rVV10": -1.45, "RPBE": -0.89, "rev-vdW-DF2": -1.33, "HSE06": -1.14}, {"member": "Cl", "note": "Back bonds broken in the cell: 2. Added atoms that lie beneath a neighbour: 0. Still whole: 0 of the 2 HCl.", "r²SCAN+rVV10": -1.07, "RPBE": -0.53, "rev-vdW-DF2": -1.02, "HSE06": -0.77}], "agreement": {"margin": 0.03, "all methods": {"on_each_member's_sign": {"agree": 2, "disagree": 0}, "on_each_pair's_order": {"agree": 1, "disagree": 0}}, "RPBE against r²SCAN+rVV10": {"on_each_member's_sign": {"agree": 2, "disagree": 0}, "on_each_pair's_order": {"agree": 1, "disagree": 0}, "mean_difference": 0.55, "mean_absolute_difference_as_percent_of_the_mean_size": 43.7, "mean_absolute_difference_in_changes_between_members_as_percent_of_their_mean_size": 5.3}, "rev-vdW-DF2 against r²SCAN+rVV10": {"on_each_member's_sign": {"agree": 2, "disagree": 0}, "on_each_pair's_order": {"agree": 1, "disagree": 0}, "mean_difference": 0.085, "mean_absolute_difference_as_percent_of_the_mean_size": 6.7, "mean_absolute_difference_in_changes_between_members_as_percent_of_their_mean_size": 18.4}, "HSE06 against r²SCAN+rVV10": {"on_each_member's_sign": {"agree": 2, "disagree": 0}, "on_each_pair's_order": {"agree": 1, "disagree": 0}, "mean_difference": 0.305, "mean_absolute_difference_as_percent_of_the_mean_size": 24.2, "mean_absolute_difference_in_changes_between_members_as_percent_of_their_mean_size": 2.6}}}, {"quantity": "the rise of the vacuum level over the slab's inside, in eV", "methods_and_checks": ["r²SCAN+rVV10, on the lowest structures that a search on learned potentials and DFT's relaxations found. A mean or a change counts from the starting surface. RPBE, rev-vdW-DF2 and HSE06 are single points on the r²SCAN+rVV10 structures and lattice, and of those only rev-vdW-DF2 has dispersion. The cell keeps the untreated lattice, so a modified layer can be strained. Energies have no zero-point, thermal or spin–orbit terms, and none is a barrier. Against measurements, r²SCAN+rVV10 overbound atoms on metals by a mean 12% of their bonds (28% for halogens), where RPBE erred by 5%, and its shifts of levels were off by 38%. Both missed our marks. No binding energy was checked on a semiconductor. A rebuilt layer's shift of levels depends on the structure that its search ended in, which all the methods share. In 76 such layers a second search moved it by a mean 22% (0.24 eV) in r²SCAN+rVV10, and by up to 2 eV, with a change of sign. It moved 78 plain overlayers' shifts by a mean 4%, and seven of those by 0.05 to 0.5 eV."], "members": [{"member": "F", "r²SCAN+rVV10": 0.22, "RPBE": 0.2, "rev-vdW-DF2": 0.21, "HSE06": 0.24}, {"member": "Cl", "r²SCAN+rVV10": 0.38, "RPBE": 0.36, "rev-vdW-DF2": 0.36, "HSE06": 0.41}], "agreement": {"margin": 0.03, "all methods": {"on_each_member's_sign": {"agree": 2, "disagree": 0}, "on_each_pair's_order": {"agree": 1, "disagree": 0}}, "RPBE against r²SCAN+rVV10": {"on_each_member's_sign": {"agree": 2, "disagree": 0}, "on_each_pair's_order": {"agree": 1, "disagree": 0}, "mean_difference": -0.02, "mean_absolute_difference_as_percent_of_the_mean_size": 6.7, "mean_absolute_difference_in_changes_between_members_as_percent_of_their_mean_size": 0.0}, "rev-vdW-DF2 against r²SCAN+rVV10": {"on_each_member's_sign": {"agree": 2, "disagree": 0}, "on_each_pair's_order": {"agree": 1, "disagree": 0}, "mean_difference": -0.015, "mean_absolute_difference_as_percent_of_the_mean_size": 5.0, "mean_absolute_difference_in_changes_between_members_as_percent_of_their_mean_size": 6.3}, "HSE06 against r²SCAN+rVV10": {"on_each_member's_sign": {"agree": 2, "disagree": 0}, "on_each_pair's_order": {"agree": 1, "disagree": 0}, "mean_difference": 0.025, "mean_absolute_difference_as_percent_of_the_mean_size": 8.3, "mean_absolute_difference_in_changes_between_members_as_percent_of_their_mean_size": 6.2}}}, {"quantity": "the energy to take off SiX₂(g), in eV", "methods_and_checks": ["r²SCAN+rVV10. Each value is one local removal from the lowest structure that a search found, with ligands from within 5 Å. What stays behind was only relaxed, so a value is an upper bound, and can jump by several eV between members with the atom that was within reach and how well its hole heals. All the methods share those structures, so their agreement doesn't make such a jump a trend in etching. None has been checked against a measurement. RPBE, rev-vdW-DF2 and HSE06 are single points on the r²SCAN+rVV10 structures and lattice, and of those only rev-vdW-DF2 has dispersion. The cell keeps the untreated lattice, so a modified layer can be strained. Energies have no zero-point, thermal or spin–orbit terms, and none is a barrier."], "members": [{"member": "F", "note": "Bonds cut: 2 Si–Si. It had 2 of its 2 ligands already.", "r²SCAN+rVV10": 3.54, "RPBE": 2.35, "rev-vdW-DF2": 2.96, "HSE06": 3.21}, {"member": "Cl", "note": "Bonds cut: 3 Si–Si and 1 Si–Cl. It had 1 of its 2 ligands, and took 1 from other atoms. With the rest in its lowest known form it would be 3.72 eV in r²SCAN+rVV10.", "r²SCAN+rVV10": 5.25, "RPBE": 3.85, "rev-vdW-DF2": 4.58, "HSE06": 4.91}], "agreement": {"margin": 0.03, "all methods": {"on_each_member's_sign": {"agree": 2, "disagree": 0}, "on_each_pair's_order": {"agree": 1, "disagree": 0}}, "RPBE against r²SCAN+rVV10": {"on_each_member's_sign": {"agree": 2, "disagree": 0}, "on_each_pair's_order": {"agree": 1, "disagree": 0}, "mean_difference": -1.29, "mean_absolute_difference_as_percent_of_the_mean_size": 29.5, "mean_absolute_difference_in_changes_between_members_as_percent_of_their_mean_size": 12.3}, "rev-vdW-DF2 against r²SCAN+rVV10": {"on_each_member's_sign": {"agree": 2, "disagree": 0}, "on_each_pair's_order": {"agree": 1, "disagree": 0}, "mean_difference": -0.625, "mean_absolute_difference_as_percent_of_the_mean_size": 14.2, "mean_absolute_difference_in_changes_between_members_as_percent_of_their_mean_size": 5.3}, "HSE06 against r²SCAN+rVV10": {"on_each_member's_sign": {"agree": 2, "disagree": 0}, "on_each_pair's_order": {"agree": 1, "disagree": 0}, "mean_difference": -0.335, "mean_absolute_difference_as_percent_of_the_mean_size": 7.6, "mean_absolute_difference_in_changes_between_members_as_percent_of_their_mean_size": 0.6}}}]}